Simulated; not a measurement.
{"formula": "Ta5W4Cu", "space_group": "P4/mmm", "property": "plasma frequency and Fermi velocity", "method": {"name": "r²SCAN", "program": "The DFT code and BoltzTraP2 26.3.1", "known_error": "In our tests on 28 metals, its plasma frequencies missed the measured ones by 13% in the median and were mostly too high, most of all in the magnets Fe and FeSn, at 1.7 and 2.6 times the measured."}, "notes": ["BoltzTraP2 interpolated the bands from 1995 irreducible k-points. The sums over the Fermi surface are at 300 K, without spin–orbit coupling. The plasma frequency is Drude's, unscreened. All electrons are taken to have one mean free path λ, which isn't calculated. Correlations that make electrons heavier are left out."], "values": {"plasma_frequency_eV": 5.0, "rms_fermi_velocity_1e5_m_per_s": 4.24, "resistivity_times_mean_free_path_1e-16_ohm_m2": 9.45, "lowest_plasma_frequency_eV": 3.77, "highest_plasma_frequency_eV": 5.51, "resistivity_times_mean_free_path_along_best_axis_1e-16_ohm_m2": 7.64, "resistivity_times_mean_free_path_along_worst_axis_1e-16_ohm_m2": 18.0}, "structure": {"cell": {"a": 3.236, "c": 15.735}, "sites": [["Ta", "1a", 0, 0, 0], ["Ta", "2g", 0, 0, 0.2052], ["Ta", "2g", 0, 0, 0.4053], ["W", "2h", 0.5, 0.5, 0.1019], ["W", "2h", 0.5, 0.5, 0.3078], ["Cu", "1d", 0.5, 0.5, 0.5]], "relaxed_in": "r²SCAN", "starting_structure": "a calculated one from the Alexandria database"}, "ground_state": {"method": "r²SCAN", "program": "dft", "energy_above_hull_meV_per_atom": 51, "magnetic_order": "none"}, "notes_on_the_results": {"notes": ["The plasma frequency is 5.51 eV in the ab plane and 3.77 along c, with a root mean square of 5.00. On their own k-mesh, these sums have 0.88 states per eV and atom at the Fermi level.", "The resistivity times λ is 7.64 × 10⁻¹⁶ Ω m² in the ab plane and 18.0 along c, with a harmonic mean of 9.45."]}, "run_times": {"this_property": ["r²SCAN single point with band energies (10 atoms, 288 k-points, bands at 57 k-points): 20 s on 4 vCPUs (Intel Xeon).", "r²SCAN single point with band energies, 9 runs (10 atoms, 288 k-points): from 10 s (bands at 128 k-points) to 26 s (bands at 998 k-points) on 16 vCPUs (AMD EPYC), summing to 3.0 min.", "BoltzTraP2, band interpolation and Boltzmann transport, 5 runs (10 atoms, 12 bands): from 6 s (57 irreducible k-points) to 39 s (1,995 irreducible k-points) on 4 vCPUs (AMD EPYC), summing to 69 s.", "Together these used 53 vCPU-minutes."]}}